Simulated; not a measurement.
{"formula": "C5H4BrNO", "space_group": "Pna2_1", "property": "spin–orbit splittings at the band edges", "method": {"name": "r²SCAN with spin–orbit coupling", "program": "dft", "known_error": "In our tests on 11 semiconductors with no atom heavier than tellurium, r²SCAN's split-off energies were typically 5% under the measured ones (in Carrier and Wei, arXiv:cond-mat/0403409), while its gaps are usually too narrow, and its spin splittings have had only one test against measurement (Sakano et al., arXiv:1205.3005)."}, "notes": ["The bands, and so the gap, were made self-consistent with spin–orbit coupling, with no atom moved.", "Coordinates of k are in the reciprocal axes of the conventional cell.", "The remaining notes are on the crystal's structure and ground state.", "In a crystal of molecules, the gap in r²SCAN+rVV10 was typically 35 to 45% narrower than by G₀W₀ in our tests."], "structure": {"cell": {"a": 11.43, "b": 12.667, "c": 3.832}, "sites": [["C", "4a", 0.0586, 0.1108, 0], ["C", "4a", 0.1104, 0.2669, 0.259], ["C", "4a", 0.1745, 0.0858, 0.9348], ["C", "4a", 0.2305, 0.2499, 0.2077], ["C", "4a", 0.2391, 0.656, 0.5385], ["H", "4a", -0.0132, 0.0599, 0.923], ["H", "4a", 0.1093, 0.8004, 0.7591], ["H", "4a", 0.1475, 0.6392, 0.4898], ["H", "4a", 0.1975, 0.0122, 0.8078], ["O", "4a", 0.193, 0.8207, 0.8212], ["N", "4a", 0.0283, 0.2007, 0.1607], ["Br", "4a", 0.0613, 0.3943, 0.4776]], "relaxed_in": "r²SCAN+rVV10", "starting_structure": "a measured one from the Crystallography Open Database"}, "values": {"r²SCAN_gap_without_the_coupling_eV": 3.62, "r²SCAN_gap_with_the_coupling_eV": 3.62, "valence_top_at": "near k = (0.33, 0.5, 0.33)", "conduction_bottom_at": "near k = (0, 0, 0.48)", "valence_spin_splitting_meV": 6, "conduction_spin_splitting_meV": 0}, "ground_state": {"method": "r²SCAN+rVV10", "program": "dft", "energy_above_hull_meV_per_atom": 320, "magnetic_order": "none"}, "notes_on_the_results": {"notes": ["Without the coupling, neither edge is a threefold level that lies clear of the other bands, so no split-off energy is given.", "Spins at the valence edge: the band's two branches lie 6.2 meV apart. The edge is a valley away from the k-points at which time reversal makes them meet, so it has no linear coefficient.", "Spins at the conduction edge: the band's two branches lie within 1 meV of each other. The edge lies 0.034 Å⁻¹ from the zone-boundary point k = (0, 0, 0.5), where time reversal makes them meet, and 1.9 meV lower than the band there. That is more than the splitting, so the edge has been moved by something else, and no linear coefficient describes it."]}, "run_times": {"this_property": ["r²SCAN single point (48 atoms, 20 k-points): 24 s on 4 vCPUs (Intel Xeon).", "r²SCAN single point (48 atoms, 84 k-points): 26 s on 16 vCPUs (Intel Xeon).", "r²SCAN single point with band energies, 3 runs (48 atoms, 20 k-points): from 17 s (bands at 6 k-points) to 50 s (bands at 60 k-points) on 16 vCPUs (Intel Xeon), summing to 91 s.", "r²SCAN+SOC single point with band energies (48 atoms, 20 k-points, with a search for the band edges over many further k-points): 2.8 min on 16 vCPUs (Intel Xeon).", "Together these used 77 vCPU-minutes."]}}